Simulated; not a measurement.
{"formula": "PtSO4", "space_group": "P4_2/m", "property": "Seebeck coefficient against doping and temperature", "of": {"carriers": "electrons"}, "method": {"name": "Boltzmann equation at a constant relaxation time, on HSE06's bands with spin–orbit coupling, as our own script fitted them to its levels and r²SCAN's", "program": "The DFT code and BoltzTraP2 26.3.1", "known_error": "In our only tests with gaps over 1 eV in r²SCAN, on three oxides and TiCoSb, whose gaps reach 2.2 eV, it fell short of all 14 measured coefficients, typically by a third. Our checks add no k-points between the lines that a note describes, so a value can occasionally be off by several times what they show, above all where many bands cross near an edge, as in a supercell."}, "notes": ["Each mass is that of one parabolic band with as many electrons and the same conductivity or Seebeck coefficient.", "The values without an axis are for grains of all orientations side by side.", "While one sign of carrier conducts, the coefficient depends on how the relaxation time changes with energy, and not on its length. The second set of values has scattering in proportion to the density of states, which in doped crystals missed measurements by more, nearly always falling short, and sometimes had the wrong sign.", "Doping only moves the Fermi level in the static crystal's bands, which is crude at 10²¹ per cm³. Phonon drag and polarons are left out, and whether the crystal can be so doped or so heated isn't calculated.", "The remaining notes are on the crystal's structure and ground state.", "In our tests on compounds of Rh, Ir, Pd, Pt or Au with oxygen or a halogen, the gap in r²SCAN was typically 30 to 50% narrower than HSE06's, which may itself be too wide.", "With spin–orbit coupling a gap in r²SCAN is usually too narrow, so it needn't be nearer the real one than the gap without."], "caution": "Some of these results are doubtful; see the notes after them.", "structure": {"cell": {"a": 4.321, "c": 8.829}, "sites": [["Pt", "2c", 0, 0.5, 0], ["S", "2e", 0, 0, 0.25], ["O", "8k", 0.1874, 0.2173, 0.1571]], "relaxed_in": "r²SCAN", "starting_structure": "a calculated one from the Open Quantum Materials Database"}, "values": {"net_doping_per_cm3": [1e+18, 1e+19, 1e+20, 1e+21], "seebeck_coefficient_microvolt_per_K": {"300 K": [-755, -556, -359, -168], "600 K": [-823, -625, -426, -230], "900 K": [-848, -649, -451, -252]}, "seebeck_coefficient_with_scattering_by_density_of_states_microvolt_per_K": {"300 K": [-713, -514, -316, -122], "600 K": [-794, -596, -398, -204], "900 K": [-832, -634, -436, -239]}, "seebeck_coefficient_by_axis_microvolt_per_K": {"a": {"300 K": [-785, -587, -389, -201], "600 K": [-855, -657, -459, -261], "900 K": [-872, -674, -475, -275]}, "c": {"300 K": [-732, -534, -335, -140], "600 K": [-782, -584, -385, -185], "900 K": [-805, -607, -408, -207]}}, "conductivity_over_relaxation_time_1e18_per_ohm_m_s": {"300 K": [0.0043, 0.043, 0.43, 3.9], "600 K": [0.0031, 0.031, 0.3, 2.9], "900 K": [0.0024, 0.024, 0.24, 2.3]}, "conductivity_over_relaxation_time_by_axis_1e18_per_ohm_m_s": {"a": {"300 K": [0.0028, 0.028, 0.28, 2.8], "600 K": [0.0026, 0.026, 0.26, 2.5], "900 K": [0.0023, 0.023, 0.23, 2.2]}, "c": {"300 K": [0.0074, 0.074, 0.73, 6.2], "600 K": [0.004, 0.04, 0.4, 3.5], "900 K": [0.0026, 0.026, 0.25, 2.3]}}, "fermi_level_above_the_conduction_band_bottom_eV": {"300 K": [-0.17, -0.11, -0.05, 0.02], "600 K": [-0.4, -0.28, -0.16, -0.03], "900 K": [-0.64, -0.46, -0.28, -0.1]}, "conductivity_mass_in_electron_masses": {"300 K": [6.5, 6.5, 6.6, 7.2], "600 K": [9.2, 9.2, 9.3, 9.8], "900 K": [12, 12, 12, 12]}, "seebeck_mass_in_electron_masses": {"300 K": [7.6, 7.6, 7.5, 7.2], "600 K": [6.4, 6.4, 6.4, 6.2], "900 K": [5.2, 5.2, 5.2, 4.9]}, "highest_power_factor_over_relaxation_time_1e10_W_per_m_K2_s": {"300 K": 11, "600 K": 15, "900 K": 14}, "doping_at_that_power_factor_per_cm3": {"300 K": 1e+21, "600 K": 1e+21, "900 K": 1e+21}, "seebeck_coefficient_at_that_power_factor_microvolt_per_K": {"300 K": -171, "600 K": -230, "900 K": -252}, "gap_of_these_bands_eV": 3.98}, "ground_state": {"method": "r²SCAN", "program": "dft", "energy_above_hull_meV_per_atom": 0, "magnetic_order": "none"}, "notes_on_the_results": {"notes": ["The electrons are so heavy that they may hop rather than move in bands, which the calculation assumes.", "The bands are r²SCAN's, corrected by a fit to HSE06's own levels at 41 k-points. Near the edges the fit misses a point that is left out of it by about 3 meV, on average.", "The bands have a gap of 3.98 eV, against a gap of 2.48 eV in r²SCAN with spin–orbit coupling.", "Within 0.3 eV of their bottom, the conduction bands have minima at Z (one valley) and at Z (one valley, 0.03 eV higher). Valleys with a barrier of under 15 meV between them count as one. Where two bands cross, the interpolation can make the crossing look like a valley.", "The sums count the calculated bands' states within 1.2 eV of the band edges, with BoltzTraP2's limit on the Fermi function's argument (fd._FD_XMAX) set to 60. For the second set, our script finds the mean squared velocity at each energy in bins of 0.005 meV, on up to eight randomly shifted k-meshes.", "BoltzTraP2 interpolated the bands from 210 k-points that symmetry leaves distinct, and misses further points near the edges by about 1 meV. The crystal's lattice planes lie up to 8.8 Å apart, so each k-point near a band edge was put on a line of 12 across the zone, at right angles to those planes. As a check, the sums were repeated with lines of half as many, and with a Fourier series that is smoother from one line to the next, each time with other random shifts. That changes the given tables of Seebeck coefficients and conductivities by 2% or less, with a coefficient's size taken as at least 86 μV/K and at most 500.", "The highest power factor is sought among the dopings of 10¹⁷ to 10²¹ per cm³ that give the coefficient the carriers' own sign, and leave the Fermi level within 0.5 eV of the gap. At 600 and 900 K it is still rising at one of those limits.", "The remaining notes are on the crystal's structure and ground state.", "An estimate puts this formula's other structure higher. It rests on a stored DFT result in the DFT code's r²SCAN+rVV10, shifted by a fit to the scale of the DFT code's r²SCAN. Only the shift depends on a structure that a learned potential relaxed."]}, "run_times": {"this_property": ["r²SCAN+SOC single point with band energies, 4 runs (12 atoms, 64 k-points): from 7 s (bands at 7 k-points) to 12 s (bands at 67 k-points) on 16 vCPUs (AMD EPYC), summing to 38 s.", "Gaussian-process model of a hybrid's correction to the bands, 3 runs: 1 s each on 4 vCPUs (AMD EPYC), summing to 3 s.", "HSE06+SOC single point with band energies, 2 runs (12 atoms, 32 k-points, light settings): 69 s (bands at 13 k-points) and 83 s (bands at 18 k-points) on 16 vCPUs (AMD EPYC).", "r²SCAN+SOC single point with band energies (12 atoms, 64 k-points, bands at 152 k-points): 21 s on 16 vCPUs (Intel Xeon).", "BoltzTraP2, band interpolation and Boltzmann transport, 3 runs (12 atoms, 8 bands): from 14 s (210 irreducible k-points) to 16 s (114 irreducible k-points) on 4 vCPUs (AMD EPYC), summing to 45 s.", "BoltzTraP2, band interpolation and search for valleys (12 atoms, 8 bands, 64 irreducible k-points): 2 s on 4 vCPUs (AMD EPYC).", "Together these used 60 vCPU-minutes."]}}